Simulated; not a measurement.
{"formula": "BaAl4", "space_group": "I4/mmm", "property": "plasma frequency and Fermi velocity", "method": {"name": "r²SCAN", "program": "The DFT code and BoltzTraP2 26.3.1", "known_error": "In our tests on 28 metals, its plasma frequencies missed the measured ones by 13% in the median and were mostly too high, most of all in the magnets Fe and FeSn, at 1.7 and 2.6 times the measured."}, "caution": "Some of these results are doubtful; see the notes after them.", "structure": {"cell": {"a": 4.57, "c": 11.313}, "sites": [["Ba", "2a", 0, 0, 0], ["Al", "4d", 0, 0.5, 0.25], ["Al", "4e", 0, 0, 0.3805]], "relaxed_in": "r²SCAN", "starting_structure": "a calculated one from the Materials Project"}, "values": {"plasma_frequency_eV": null, "rms_fermi_velocity_1e5_m_per_s": null, "resistivity_times_mean_free_path_1e-16_ohm_m2": null}, "ground_state": {"method": "r²SCAN", "program": "dft", "energy_above_hull_meV_per_atom": 0, "magnetic_order": "none"}, "notes_on_the_results": {"notes": ["BoltzTraP2 interpolated the bands from 2767 irreducible k-points. The sums over the Fermi surface are at 300 K, without spin–orbit coupling. The plasma frequency is Drude's, unscreened. All electrons are taken to have one mean free path λ, which isn't calculated. Correlations that make electrons heavier are left out. The figures below failed a check, so they are only a guide, and aren't given as values.", "The plasma frequency is 4.26 eV in the ab plane and 2.23 along c, with a root mean square of 3.71. The root-mean-square velocity is 7.17 × 10⁵ m/s.", "The resistivity times λ is 21.5 × 10⁻¹⁶ Ω m² in the ab plane and 62.3 along c, with a harmonic mean of 27.5.", "These figures aren't settled: between the two densest k-meshes that were used, the lowest, the middle and the highest plasma frequency differ by 0.07, 0.38 and 0.38 eV, and their root mean square by 8%.", "A check of the slopes at some points suggests that the interpolation makes the plasma frequency about 4% too low."]}, "run_times": {"this_property": ["r²SCAN single point with band energies, 6 runs (5 atoms, 400 k-points): from 3 s (bands at 66 k-points) to 16 s (bands at 320 k-points) on 4 vCPUs, summing to 51 s.", "r²SCAN single point with band energies, 3 runs (5 atoms, 400 k-points): from 3 s (bands at 399 k-points) to 11 s (bands at 2,767 k-points) on 16 vCPUs (AMD EPYC), summing to 19 s.", "BoltzTraP2, band interpolation and Boltzmann transport, 5 runs (5 atoms, 3 bands): from 6 s (66 irreducible k-points) to 51 s (2,767 irreducible k-points) on 4 vCPUs (Intel Xeon), summing to 81 s.", "Together these used 14 vCPU-minutes."]}}